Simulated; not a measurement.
{"formula": "FeScIrO6", "space_group": "P-31c", "property": "dielectric response", "method": {"name": "PBEsol+U (U = 3.5 eV on Fe and 2.5 eV on Ir) perturbation theory, at 0 K", "program": "dft", "known_error": "In our tests of PBEsol on magnetic insulators, nearly all with a U, the electronic permittivity was typically 17% above the measured one (17 crystals, whose mean errors ran from 5 to 40%), and the static one typically 15% off, mostly too high, and at worst by about 43% (19, many measured at room temperature), but no tested crystal had a moment on a 4d or 5d metal."}, "notes": ["The values leave out spin–orbit coupling.", "The remaining notes are on the crystal's structure and ground state.", "The magnetic orders were compared without spin–orbit coupling, which is strong on Ir, and can change which is lowest.", "r²SCAN+U can choose the wrong magnetic order, or give one to a crystal that really has none."], "caution": "The crystal's structure or ground state is in some doubt; see the notes after the results.", "structure": {"cell": {"a": 5.09, "c": 8.705}, "sites": [["Fe", "2b", 0, 0, 0], ["Sc", "2c", "1/3", "2/3", 0.25], ["Ir", "2d", "2/3", "1/3", 0.25], ["O", "12i", 0.0224, 0.3476, 0.6263]], "relaxed_in": "r²SCAN+U (U = 2.5 eV on Fe)", "starting_structure": "a calculated one from the Alexandria database"}, "values": {"static_permittivity": null, "electronic_permittivity": null, "ionic_permittivity": null, "refractive_index": null, "principal_refractive_indices": null, "birefringence": null, "reflectance_below_the_gap": null, "electronic_polarisability_Å3_per_formula_unit": null, "static_permittivity_tensor": null, "electronic_permittivity_tensor": null, "born_charges_e": null, "infrared_active_frequencies_cm-1": null, "permittivity_that_each_adds": null, "other_optical_frequencies_cm-1": null, "highest_polar_longitudinal_frequency_cm-1": null}, "ground_state": {"method": "r²SCAN+U", "program": "dft", "energy_above_hull_meV_per_atom": 99, "magnetic_order": "ferrimagnetic"}, "notes_on_the_results": {"notes": ["No permittivity is given. In r²SCAN+U the gap is under 0.3 eV, so the crystal was relaxed again in PBEsol+U, with a U of 3.5 eV on Fe and 2.5 eV on Ir. These results are for that crystal, and the structure that is given is the one from which it began. The new cell is 1.3% smaller. In PBEsol+U the crystal has no gap, so it screens a steady field completely.", "The remaining notes are on the crystal's structure and ground state.", "The crystal has moments on Ir, which has no U, and in our tests on such compounds so narrow a gap in r²SCAN+U was typically a seventh of HSE06's."]}, "run_times": {"this_property": ["PBEsol+U single point, 12 runs (18 atoms, 48 k-points, spin-polarised): from 6 s (light settings) to 20 s on 4 vCPUs (AMD EPYC), summing to 2.2 min.", "PBEsol+U single point (18 atoms, 600 k-points, spin-polarised): 14 s on 16 vCPUs (Intel Xeon).", "PBEsol+U search for the lowest filling of the orbitals, 2 runs (18 atoms, 18 k-points, spin-polarised, light settings): 5 to 6 s each on 4 vCPUs (AMD EPYC).", "PBEsol+U relaxation (18 atoms, 320 k-points, spin-polarised, 6 steps): 15 s on 16 vCPUs (Intel Xeon).", "PBEsol+U single point with band energies, 4 runs (18 atoms, 600 k-points, spin-polarised): from 8 s (bands at 27 k-points) to 69 s (bands at 474 k-points) on 16 vCPUs, summing to 1.9 min.", "Together these used 48 vCPU-minutes."]}}